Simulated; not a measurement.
{"material": "amorphous SiO₂/largely crystalline HfO₂ with an oxide layer of 75% W and 25% Yb", "family": "dipole layers between amorphous silica and largely crystalline hafnia", "design": {"dopant": "W", "codopant": "Yb", "share": 25}, "added_cations_1e14_per_cm2": {"W": 5.44, "Yb": 1.81}, "method": "Learned potentials made this structure. NEP89 quenched the two films, and PET-MAD relaxed them, and then, with every mass set to 25 u, melted the middle of the stack at 5000 K, held it at 3200 K for 4.5 ps, cooled it to 1400 K in 9 ps and then to 100 K, and relaxed it. r²SCAN in VASP at 420 eV (PAW, Γ point, dipole correction) then relaxed it for up to 12 steps, towards 0.12 eV/Å. Atoms tagged 0 stayed where the potentials put them, and those tagged 2 moved as one body. A threshold shift is the vacuum step of a blank, which is the same stack with a layer of HfO₂, less this stack's. The learned potential is poor for open 4f shells, so it melted Lu in place of Yb, and only the DFT relaxation tells the two apart. There Yb is trivalent, with its 4f electrons held in the core, so their levels are left out of the gap. Our DFT code has no PAW file of Eu, Gd or Yb with 4f in the core, so VASP calculated these cells. The undoped ones are our DFT code's.", "check_against_measurements": "This method missed its check: for six elements, differences between mean shifts were 0.32 V off, where 0.25 was allowed and predicting no change gives 0.44. That supports a large change's direction, and not its size. The other quantities are unchecked. No measured shift was compared for W. No measured shift was compared for Yb.", "limits": "There is no silicon channel, gate metal or fixed charge, and the layer was put at the interface by hand. The potentials have no explicit long-range electrostatics. PET-MAD's energies favour large dipoles more than r²SCAN's do, so it probably exaggerates differences between layers. The slab's free faces can set its gap. The melt's height is fixed by an assumed volume for each oxide, which the added thickness mostly repeats.", "note": "This is one small glass. Its step scatters from glass to glass by 0.6 to 1.2 V, depending on the layer, so only the mean of many is a prediction. A state's shares are of its weight inside VASP's PAW spheres, and another division would give other shares.", "zero_of_the_shifts": "The blank only adds HfO₂ to HfO₂, which should shift nothing, yet its vacuum step lies 0.26 ± 0.05 V from that of the stack with no layer, for an unknown cause. So the zero of these shifts is unsure by about that much, and those from the blank were mostly more negative than the measured ones. This layer's mean shift is negative from the blank and positive from the stack with no layer, so the calculation doesn't show which way it moves a threshold.", "threshold_shift_of_all_cells_V": {"mean": -0.183, "standard_error": 0.09, "cells": 126, "mean_from_the_stack_with_no_layer": 0.083}, "r2SCAN": {"vacuum_step_hafnia_less_silica_eV": -1.67, "slab_gap_eV": 2.718, "highest_filled_state_shares": {"O": 0.94, "Si": 0.0, "Hf": 0.05, "W": 0.01, "Yb": 0.01}, "lowest_empty_state_shares": {"O": 0.21, "Si": 0.0, "Hf": 0.02, "W": 0.74, "Yb": 0.02}, "threshold_shift_V": 0.256, "largest_force_left_eV_per_angstrom": 0.121, "dopants": {"W": {"effective_coordination_number": 4.57, "oxygen_bond_angstrom": 1.842, "share_of_its_oxygens_on_Si": 0.08, "share_of_its_oxygens_on_Hf": 0.36}, "Yb": {"effective_coordination_number": 6.45, "oxygen_bond_angstrom": 2.258, "share_of_its_oxygens_on_Si": 0.0, "share_of_its_oxygens_on_Hf": 0.43}}, "Si_O_Si_bridges": 47, "oxygens_on_one_Si": 2, "O_O_bonds": 0}, "structure_from_the_learned_potentials": {"cell_angstrom": [10.5, 10.5, 30.0], "elements": "O O O O O Si Si O Si Si Si O Si Si O O O Si O Si Si O O Si Si Si O O O O O Si O O O O O O O O Si O O O Si O O O O O O O O Si O O O Si Si O Si Si Si O Si O Si O O O O O Hf O O O Hf O Hf O O O O O O O Hf O O O Hf Hf O O O O Hf O O O O O O Hf Hf O Hf O Hf O O Hf O O Hf Hf O O Hf O Hf O Hf O Hf O Hf O O Hf O Hf O O Hf O O O O O O O Hf Hf O O O W O O O O O O W O O Yb O W W O O O O O O W O W Yb O O", "tags": "10101100000011110010110100110001001100111010000101011100101101001011011021122222121211221221222121211111111222211122211221121112221212122121121111111111111111111111111111111", "positions_angstrom": [[9.96, 7.549, 10.583], [6.463, 9.793, 5.084], [8.388, 6.081, 12.031], [7.145, 3.904, 5.465], [5.981, 5.092, 12.394], [9.278, 0.846, 8.829], [5.062, 9.721, 5.922], [4.737, 3.018, 6.008], [2.286, 0.317, 6.002], [1.471, 7.931, 7.27], [6.609, 5.971, 8.357], [3.157, 4.156, 7.738], [2.103, 5.877, 11.477], [9.711, 6.02, 11.097], [1.215, 8.161, 8.832], [3.234, 5.027, 12.208], [5.326, 6.929, 7.982], [5.747, 4.28, 6.2], [2.35, 7.377, 11.968], [3.699, 2.698, 7.198], [0.297, 8.81, 9.984], [4.881, 3.527, 10.712], [3.79, 0.089, 5.366], [4.634, 4.252, 12.15], [8.681, 3.822, 6.033], [6.807, 9.943, 8.351], [9.794, 10.006, 9.579], [4.057, 8.709, 10.521], [4.597, 8.189, 5.812], [6.177, 4.528, 7.75], [0.676, 4.201, 8.377], [4.018, 2.352, 9.981], [8.748, 3.639, 7.652], [8.982, 10.395, 5.145], [0.563, 5.504, 11.838], [6.766, 5.859, 9.94], [1.889, 9.407, 6.713], [8.011, 6.479, 7.636], [9.698, 2.237, 9.573], [7.637, 0.774, 8.798], [2.148, 4.266, 8.994], [4.516, 2.015, 8.416], [4.322, 4.172, 19.529], [9.978, 0.842, 7.361], [9.97, 1.032, 5.745], [5.452, 10.163, 7.461], [8.366, 7.775, 5.322], [2.486, 2.932, 9.88], [2.732, 6.909, 7.018], [1.395, 9.507, 10.957], [0.962, 0.732, 5.137], [5.201, 8.55, 17.232], [4.014, 1.184, 11.098], [2.761, 8.856, 11.525], [9.45, 2.54, 5.386], [2.49, 1.681, 6.875], [6.169, 7.569, 11.774], [7.912, 9.303, 5.663], [5.64, 8.817, 10.925], [6.536, 8.992, 9.604], [9.066, 6.73, 6.377], [6.85, 6.138, 11.533], [4.341, 6.862, 6.673], [4.889, 5.607, 5.768], [4.502, 0.337, 12.412], [9.337, 5.275, 5.695], [9.727, 3.736, 8.928], [5.838, 10.091, 11.898], [0.046, 7.358, 6.707], [2.318, 5.612, 9.875], [9.338, 4.898, 9.976], [7.828, 9.237, 7.297], [9.557, 9.402, 23.376], [1.509, 5.884, 21.021], [8.661, 4.197, 15.913], [0.17, 0.652, 23.097], [6.889, 7.652, 24.467], [5.737, 2.402, 24.906], [4.298, 2.4, 23.387], [2.929, 9.394, 24.849], [9.281, 9.415, 21.199], [0.485, 5.902, 24.912], [0.096, 5.852, 17.378], [5.738, 5.905, 24.906], [2.53, 9.411, 17.306], [3.96, 0.48, 19.136], [6.889, 4.153, 24.472], [2.928, 5.897, 24.86], [4.031, 9.443, 21.192], [0.171, 4.15, 23.1], [9.554, 2.402, 23.379], [2.643, 7.671, 20.774], [2.892, 0.65, 22.901], [5.418, 4.15, 23.09], [2.929, 2.393, 24.865], [4.073, 7.59, 19.418], [9.556, 5.902, 23.375], [1.517, 2.472, 20.754], [0.486, 2.4, 24.916], [9.672, 4.151, 19.408], [4.028, 2.28, 21.155], [0.871, 4.241, 15.129], [9.347, 7.602, 19.403], [5.242, 2.164, 19.344], [0.118, 5.99, 19.54], [6.742, 9.419, 21.007], [10.48, 9.343, 19.46], [5.419, 7.648, 23.081], [4.3, 5.898, 23.386], [2.895, 7.638, 22.901], [8.176, 2.406, 24.844], [7.931, 7.667, 20.837], [6.771, 2.524, 20.649], [4.022, 5.891, 21.298], [1.637, 7.648, 24.486], [1.636, 4.147, 24.492], [8.145, 4.152, 22.887], [7.94, 9.309, 15.311], [5.471, 5.998, 19.76], [8.145, 0.656, 22.887], [6.886, 0.653, 24.47], [9.324, 5.905, 21.233], [2.672, 0.622, 20.747], [8.176, 9.403, 24.837], [2.726, 4.185, 20.825], [9.251, 2.362, 21.196], [7.843, 0.664, 20.736], [2.893, 4.14, 22.908], [0.486, 9.4, 24.913], [4.302, 9.398, 23.378], [4.42, 3.306, 13.434], [1.638, 0.648, 24.488], [9.288, 0.607, 19.287], [0.173, 7.653, 23.092], [8.029, 4.227, 20.713], [5.738, 9.402, 24.9], [8.177, 5.906, 24.839], [1.481, 9.434, 20.902], [8.147, 7.65, 22.885], [6.475, 0.54, 19.111], [6.806, 5.898, 21.249], [5.416, 0.652, 23.085], [10.474, 2.252, 19.459], [5.352, 9.281, 19.454], [3.292, 9.8, 12.727], [6.597, 7.634, 19.295], [4.894, 0.986, 13.829], [4.753, 2.429, 15.038], [6.361, 2.975, 15.314], [7.054, 4.764, 18.986], [0.115, 2.766, 17.462], [1.333, 0.615, 18.931], [4.982, 5.713, 17.697], [3.6, 3.725, 15.847], [3.511, 4.285, 17.671], [2.864, 2.546, 18.009], [1.339, 7.663, 19.068], [1.398, 7.644, 16.66], [2.862, 5.964, 16.861], [4.479, 7.178, 16.351], [8.904, 8.184, 16.168], [1.406, 0.998, 16.018], [7.904, 6.82, 16.753], [3.195, 7.869, 15.335], [2.026, 4.697, 18.852], [5.286, 3.196, 17.59], [10.078, 9.008, 17.378], [10.33, 4.249, 16.478], [5.641, 6.351, 15.321], [2.538, 0.686, 17.236], [6.822, 4.865, 16.776], [4.119, 1.096, 16.262], [10.244, 7.561, 15.161]]}, "structure_after_r2SCAN": {"cell_angstrom": [10.5, 10.5, 30.0], "elements": "O O O O O Si Si O Si Si Si O Si Si O O O Si O Si Si O O Si Si Si O O O O O Si O O O O O O O O Si O O O Si O O O O O O O O Si O O O Si Si O Si Si Si O Si O Si O O O O O Hf O O O Hf O Hf O O O O O O O Hf O O O Hf Hf O O O O Hf O O O O O O Hf Hf O Hf O Hf O O Hf O O Hf Hf O O Hf O Hf O Hf O Hf O Hf O O Hf O Hf O O Hf O O O O O O O Hf Hf O O O W O O O O O O W O O Yb O W W O O O O O O W O W Yb O O", "tags": "10101100000011110010110100110001001100111010000101011100101101001011011021122222121211221221222121211111111222211122211221121112221212122121121111111111111111111111111111111", "positions_angstrom": [[9.957, 7.5, 10.578], [6.463, 9.793, 5.084], [8.384, 6.032, 12.046], [7.145, 3.904, 5.465], [5.899, 5.164, 12.352], [9.306, 0.821, 8.844], [5.062, 9.721, 5.922], [4.737, 3.018, 6.008], [2.286, 0.317, 6.002], [1.471, 7.931, 7.27], [6.609, 5.971, 8.357], [3.157, 4.156, 7.738], [2.114, 5.757, 11.553], [9.711, 5.98, 11.117], [1.225, 8.146, 8.834], [3.151, 4.781, 12.284], [5.326, 6.929, 7.982], [5.747, 4.28, 6.2], [2.488, 7.23, 12.056], [3.699, 2.698, 7.198], [0.314, 8.76, 10.009], [4.882, 3.452, 10.754], [3.79, 0.089, 5.366], [4.644, 4.185, 12.192], [8.681, 3.822, 6.033], [6.807, 9.943, 8.351], [9.859, 9.996, 9.598], [4.077, 8.611, 10.519], [4.597, 8.189, 5.812], [6.177, 4.528, 7.75], [0.676, 4.201, 8.377], [4.0, 2.312, 9.988], [8.748, 3.639, 7.652], [8.982, 10.395, 5.145], [0.551, 5.478, 11.893], [6.781, 5.876, 9.938], [1.889, 9.407, 6.713], [8.011, 6.479, 7.636], [9.722, 2.221, 9.572], [7.66, 0.748, 8.828], [2.148, 4.248, 8.996], [4.516, 2.015, 8.416], [5.037, 3.996, 19.731], [9.978, 0.842, 7.361], [9.97, 1.032, 5.745], [5.452, 10.163, 7.461], [8.366, 7.775, 5.322], [2.476, 2.898, 9.857], [2.732, 6.909, 7.018], [1.423, 9.347, 11.036], [0.962, 0.732, 5.137], [5.93, 8.36, 17.422], [3.932, 1.144, 11.11], [2.812, 8.72, 11.569], [9.45, 2.54, 5.386], [2.49, 1.681, 6.875], [6.252, 7.61, 11.789], [7.912, 9.303, 5.663], [5.666, 8.785, 10.881], [6.543, 8.932, 9.552], [9.066, 6.73, 6.377], [6.856, 6.15, 11.53], [4.341, 6.862, 6.673], [4.889, 5.607, 5.768], [4.519, 0.281, 12.369], [9.337, 5.275, 5.695], [9.73, 3.719, 8.928], [5.857, 10.121, 11.759], [0.046, 7.358, 6.707], [2.327, 5.553, 9.938], [9.349, 4.861, 9.996], [7.828, 9.237, 7.297], [10.256, 9.222, 23.52], [2.215, 5.712, 21.19], [9.296, 3.889, 16.161], [0.868, 0.472, 23.241], [7.587, 7.471, 24.611], [6.436, 2.222, 25.05], [4.996, 2.22, 23.531], [3.628, 9.213, 24.993], [9.995, 9.23, 21.357], [1.184, 5.722, 25.056], [0.811, 5.657, 17.545], [6.436, 5.725, 25.05], [3.25, 9.224, 17.491], [4.675, 0.3, 19.29], [7.588, 3.972, 24.616], [3.626, 5.716, 25.004], [4.744, 9.275, 21.352], [0.869, 3.97, 23.244], [10.253, 2.222, 23.523], [3.352, 7.49, 20.932], [3.59, 0.47, 23.045], [6.116, 3.97, 23.234], [3.627, 2.212, 25.009], [4.798, 7.416, 19.612], [10.254, 5.722, 23.519], [2.248, 2.301, 20.911], [1.184, 2.219, 25.06], [10.404, 3.972, 19.593], [4.755, 2.08, 21.312], [1.476, 3.995, 15.266], [10.069, 7.418, 19.58], [5.96, 1.99, 19.519], [0.834, 5.813, 19.707], [7.464, 9.242, 21.162], [11.195, 9.155, 19.628], [6.117, 7.468, 23.225], [4.999, 5.718, 23.53], [3.594, 7.458, 23.045], [8.875, 2.225, 24.988], [8.646, 7.485, 20.994], [7.501, 2.342, 20.798], [4.728, 5.718, 21.46], [2.336, 7.467, 24.63], [2.334, 3.967, 24.636], [8.844, 3.972, 23.031], [8.668, 9.065, 15.458], [6.193, 5.82, 19.934], [8.844, 0.476, 23.031], [7.584, 0.472, 24.614], [10.034, 5.726, 21.389], [3.401, 0.438, 20.905], [8.875, 9.222, 24.981], [3.432, 4.024, 20.998], [9.967, 2.178, 21.362], [8.556, 0.48, 20.889], [3.591, 3.959, 23.052], [1.185, 9.219, 25.057], [5.001, 9.218, 23.522], [4.684, 3.278, 13.521], [2.336, 0.468, 24.632], [10.012, 0.422, 19.464], [0.872, 7.472, 23.236], [8.745, 4.051, 20.864], [6.436, 9.222, 25.044], [8.876, 5.726, 24.983], [2.202, 9.253, 21.05], [8.846, 7.47, 23.029], [7.182, 0.362, 19.289], [7.523, 5.711, 21.409], [6.114, 0.472, 23.229], [11.194, 2.068, 19.652], [6.071, 9.103, 19.621], [3.369, 9.694, 12.741], [7.307, 7.454, 19.483], [5.019, 0.877, 13.778], [5.16, 2.279, 15.021], [6.802, 2.758, 15.258], [7.774, 4.579, 19.155], [0.856, 2.576, 17.672], [2.04, 0.43, 19.125], [5.7, 5.56, 17.885], [4.2, 3.587, 16.045], [4.218, 4.108, 17.859], [3.577, 2.361, 18.211], [2.051, 7.474, 19.234], [2.12, 7.46, 16.816], [3.591, 5.839, 17.06], [5.196, 6.999, 16.505], [9.627, 7.94, 16.336], [2.012, 0.766, 16.238], [8.615, 6.569, 16.916], [3.909, 7.711, 15.486], [2.741, 4.534, 19.044], [5.999, 3.054, 17.78], [10.793, 8.79, 17.553], [10.994, 4.038, 16.67], [6.333, 6.119, 15.469], [3.205, 0.506, 17.427], [7.476, 4.64, 16.932], [4.731, 0.984, 16.351], [10.985, 7.325, 15.326]]}, "run_times": ["melt and quench of 2 cells with the learned potential PET-MAD, 64 runs (173 atoms): 2,274 to 6,916 s each on 4 vCPUs (AMD EPYC, Intel Xeon).", "r²SCAN relaxation in VASP, 128 runs (173 atoms): 1,358 to 14,206 s each on 16 vCPUs (AMD EPYC, Intel Xeon).", "HSE06 single point in VASP, 4 runs (173 atoms): 2,264 to 3,886 s each on 16 vCPUs (AMD EPYC, Intel Xeon)."]}